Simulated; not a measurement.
{"formula": "Mg3MoO6", "space_group": "R-3", "property": "electric field gradients and quadrupole couplings", "method": {"name": "r²SCAN", "program": "dft", "known_error": "In our tests on 74 crystals, 83 quadrupole couplings of various elements lay typically 10% from the measured ones, and within 25% four times in five, though small ones can be far off."}, "notes": ["The gradients are for atoms at rest. Vzz is the tensor's principal value of largest size. A coupling is the size of eQVzz/h, for the isotope's tabulated quadrupole moment Q (Stone, IAEA, INDC(NDS)-0833, 2021). A site's number counts its element's sites in the structure's order.", "The remaining notes are on the crystal's structure and ground state.", "The gap in r²SCAN is typically 20 to 30% too narrow, by our tests."], "caution": "The crystal's structure or ground state is in some doubt; see the notes after the results.", "values": {"sites": {"Mg": {"Vzz_1e21_V_per_m2": 1.38, "asymmetry": 0.77, "Vzz_axis": "at 90° to its shortest bond (to O)", "isotope": "25Mg", "quadrupole_coupling_size_MHz": 6.66, "highest_NQR_line_MHz": 1.83}, "Mo1": {"Vzz_1e21_V_per_m2": -3.09, "asymmetry": 0.0, "isotope": "95Mo", "quadrupole_coupling_size_MHz": 1.64, "highest_NQR_line_MHz": 0.493}, "Mo2": {"Vzz_1e21_V_per_m2": 4.86, "asymmetry": 0.0, "isotope": "95Mo", "quadrupole_coupling_size_MHz": 2.58, "highest_NQR_line_MHz": 0.775}, "O1": {"Vzz_1e21_V_per_m2": -1.26, "asymmetry": 0.47, "isotope": "17O", "quadrupole_coupling_size_MHz": 0.781, "highest_NQR_line_MHz": 0.225}, "O2": {"Vzz_1e21_V_per_m2": -0.62, "asymmetry": 0.59, "isotope": "17O", "quadrupole_coupling_size_MHz": 0.385, "highest_NQR_line_MHz": 0.109}}}, "structure": {"cell": {"a": 8.607, "c": 10.115}, "sites": [["Mg", "18f", 0.0429, 0.2701, 0.2063], ["Mo", "3a", 0, 0, 0], ["Mo", "3b", 0, 0, 0.5], ["O", "18f", 0.0214, 0.1865, 0.8861], ["O", "18f", 0.0241, 0.1975, 0.3971]], "relaxed_in": "r²SCAN", "starting_structure": "a calculated one from the Alexandria database"}, "ground_state": {"method": "r²SCAN", "program": "dft", "energy_above_hull_meV_per_atom": 61, "magnetic_order": "none"}, "notes_on_the_results": {"notes": ["The remaining notes are on the crystal's structure and ground state.", "Another structure of this formula, one from Alexandria in space group R3, lies 17 meV per atom below the crystal."]}, "run_times": {"this_property": ["r²SCAN single point with electric field gradients (20 atoms, 196 k-points): 5 s on 16 vCPUs (AMD EPYC)."]}}